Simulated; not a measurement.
{"formula": "SrIn2Al2", "space_group": "I4/mmm", "property": "Bader charges", "method": {"name": "r²SCAN, with Bader's analysis of the density", "program": "our DFT code", "known_error": "In our tests on over 100 crystals, our DFT code's and VASP's mean charges of an element differed by 0.01 e in the median, and by about 0.3 e at most, in perchlorates, where our DFT code's match a calculation with all the electrons."}, "notes": ["A Bader charge is not an oxidation state: in a salt it's usually smaller, and in an alloy it also counts how the atoms share the space.", "Our own script averages the atoms' charges, and gives any maximum of the density on a bond between two like atoms of a non-metal or metalloid to those atoms.", "Electrons between the atoms, as in an electride, count as an atom's unless the density has a maximum there."], "structure": {"cell": {"a": 4.73, "c": 11.386}, "sites": [["Sr", "2a", 0, 0, 0], ["In", "4d", 0, 0.5, 0.25], ["Al", "4e", 0, 0, 0.3874]], "relaxed_in": "r²SCAN", "starting_structure": "a calculated one from the Alexandria database"}, "values": {"mean_charges_e": {"Sr": 1.39, "In": -0.75, "Al": 0.05}, "mean_basin_volumes_Å3": {"Sr": 21.2, "In": 30.9, "Al": 22.1}}, "ground_state": {"method": "r²SCAN", "program": "our DFT code", "energy_above_hull_meV_per_atom": 51, "magnetic_order": "none"}, "run_times": {"this_property": ["Our DFT code, r²SCAN single point with Bader charges (5 atoms, 864 k-points): 14 s on 4 vCPUs (AMD EPYC)."]}}